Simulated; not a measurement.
{"material": "amorphous Zr₀.₇Al₀.₃O₁.₅₉N₀.₁₈ on GaN", "family": "amorphous insulators on GaN and silicon carbide", "design": {"channel": "GaN", "host": "Zr", "guest": "Al", "share": 0.3, "nitrogen": 0.1}, "what": "one periodic stack of amorphous Zr₀.₇Al₀.₃O₁.₅₉N₀.₁₈ and GaN(0001), with two interfaces", "formula": "Al12Ga120Zr28H18N128O71", "method": "Quenched from the melt with the learned potential PET-MAD, and partly relaxed in r²SCAN with the channel's inner planes held. The barriers use this stack's line-up, HSE06 edges for the channel, and dielectric-dependent PBE0 edges for the vibrating glass. The channel is two mirrored halves, whose backs are capped with hydrogen and face each other across a gap.", "check_against_measurements": {"summary": "Barriers for holes were compared with 18 photoemission values from three groups, mostly of simple oxides on GaN. A change of insulator within one group's values was 0.63 eV off, against 1.03 eV for predicting no change, but among the metal oxides alone it was hardly better than predicting no change. Barriers for electrons failed the same check (1.6 eV off, no better than no change), and oxynitrides, the interface's own dipole and the other properties are unchecked.", "properties": {"barrier for holes": {"bar": "missed, with an error in a change of 0.63 eV, where 0.5 was allowed and predicting no change gives 1.03", "least_change_taken_as_resolved": "0.65 eV"}}, "failed": {"barrier for electrons": "an error in a change of 1.63 eV, against a bar of 0.50 and 1.60 for predicting no change"}}, "known_limit": "Against 12 measured cases on GaN and SiC, ten of this method's conduction edges were within about 0.8 eV, as often high as low. MgO's was about 3 eV too low, and that of an oxide of Al and Ti 1.5 eV too high. So a change in the barrier for electrons between insulators was no better than predicting none.", "caveats": ["By our own rule, a cell is partly crystallised if its cations' strongest Bragg peak is over half a perfect crystal's. Glassy ones have 0.15 to 0.4 of it, and some lie between.", "The hybrid's gaps of these glasses can miss those of real films by about 2 eV either way. Silica's is 9.9 eV against a measured 8.9 (Afanas'ev and Stesmans, 2000), and MgO's barriers on GaN are 2.3 eV for holes and 0.1 for electrons, against a measured 1.2 and 2.8 (Supardan and colleagues, 2019)."], "against_photoemission": "This very pair wasn't compared. In the check's ZrO₂ on GaN, the insulator's conduction edge over the channel's valence edge is 0.32 eV below one group's measured value, and the barrier for holes is 0.75 eV above one group's measured value. Nitrogen moves the valence edge, and this design may miss by another amount.", "quench_ps": 13.8, "partly_crystallised": false, "strongest_bragg_peak_of_the_cations": 0.213, "barriers_ev": {"electrons": 1.201, "holes": 0.758}, "r2scan_gap_at_one_k_point_ev": 1.941, "largest_force_left_ev_angstrom": 0.136, "structure_from_learned_potential": {"lattice_angstrom": [[9.567, 5.524, 0.0], [-9.567, 5.524, 0.0], [0.0, 0.0, 45.139]], "sites_fractional": [["Ga", 0.9947, 0.499, 0.6198], ["Ga", 0.1633, 0.8335, 0.6184], ["Ga", 0.9975, 0.9962, 0.6219], ["Ga", 0.1624, 0.3314, 0.6235], ["Ga", 0.3285, 0.6642, 0.6197], ["Ga", 0.3268, 0.1609, 0.6239], ["Ga", 0.4953, 0.4986, 0.6223], ["Ga", 0.6609, 0.8298, 0.6227], ["Ga", 0.4979, 0.999, 0.6186], ["Ga", 0.6625, 0.3311, 0.6247], ["Ga", 0.8291, 0.6633, 0.6227], ["Ga", 0.8301, 0.1633, 0.6219], ["N", 0.1629, 0.6652, 0.6063], ["N", 0.3314, 0.0009, 0.6065], ["N", 0.1648, 0.1653, 0.6084], ["N", 0.3267, 0.496, 0.6074], ["N", 0.4967, 0.8305, 0.6069], ["N", 0.4938, 0.3293, 0.6094], ["N", 0.6638, 0.6658, 0.6083], ["N", 0.8295, 0.9953, 0.6083], ["N", 0.6671, 0.1681, 0.6073], ["N", 0.8261, 0.4959, 0.6074], ["N", 0.9934, 0.8297, 0.607], ["N", 0.9961, 0.3312, 0.6081], ["Ga", 0.1663, 0.6663, 0.5633], ["Ga", 0.3333, 0.0012, 0.5635], ["Ga", 0.1671, 0.1668, 0.5648], ["Ga", 0.3323, 0.4987, 0.5642], ["Ga", 0.5002, 0.8329, 0.5636], ["Ga", 0.4993, 0.3324, 0.5653], ["Ga", 0.6666, 0.6667, 0.5647], ["Ga", 0.8328, 0.9991, 0.5645], ["Ga", 0.6679, 0.1683, 0.5642], ["Ga", 0.8316, 0.4992, 0.5643], ["Ga", 0.9981, 0.8326, 0.5639], ["Ga", 0.9998, 0.3327, 0.5644], ["N", 0.0, 0.5, 0.5499], ["N", 0.1667, 0.8333, 0.5499], ["N", 0.0, 0.0, 0.5499], ["N", 0.1667, 0.3333, 0.5499], ["N", 0.3333, 0.6667, 0.5499], ["N", 0.3333, 0.1667, 0.5499], ["N", 0.5, 0.5, 0.5499], ["N", 0.6667, 0.8333, 0.5499], ["N", 0.5, 0.0, 0.5499], ["N", 0.6667, 0.3333, 0.5499], ["N", 0.8333, 0.6667, 0.5499], ["N", 0.8333, 0.1667, 0.5499], ["Ga", 0.0, 0.5, 0.5065], ["Ga", 0.1667, 0.8333, 0.5065], ["Ga", 0.0, 0.0, 0.5065], ["Ga", 0.1667, 0.3333, 0.5065], ["Ga", 0.3333, 0.6667, 0.5065], ["Ga", 0.3333, 0.1667, 0.5065], ["Ga", 0.5, 0.5, 0.5065], ["Ga", 0.6667, 0.8333, 0.5065], ["Ga", 0.5, 0.0, 0.5065], ["Ga", 0.6667, 0.3333, 0.5065], ["Ga", 0.8333, 0.6667, 0.5065], ["Ga", 0.8333, 0.1667, 0.5065], ["N", 0.1667, 0.6667, 0.4923], ["N", 0.3333, 1.0, 0.4923], ["N", 0.1667, 0.1667, 0.4923], ["N", 0.3333, 0.5, 0.4923], ["N", 0.5, 0.8333, 0.4923], ["N", 0.5, 0.3333, 0.4923], ["N", 0.6667, 0.6667, 0.4923], ["N", 0.8333, 1.0, 0.4923], ["N", 0.6667, 0.1667, 0.4923], ["N", 0.8333, 0.5, 0.4923], ["N", 0.0, 0.8333, 0.4923], ["N", 1.0, 0.3333, 0.4923], ["Ga", 0.1667, 0.6667, 0.449], ["Ga", 0.3333, 1.0, 0.449], ["Ga", 0.1667, 0.1667, 0.449], ["Ga", 0.3333, 0.5, 0.449], ["Ga", 0.5, 0.8333, 0.449], ["Ga", 0.5, 0.3333, 0.449], ["Ga", 0.6667, 0.6667, 0.449], ["Ga", 0.8333, 1.0, 0.449], ["Ga", 0.6667, 0.1667, 0.449], ["Ga", 0.8333, 0.5, 0.449], ["Ga", 0.0, 0.8333, 0.449], ["Ga", 1.0, 0.3333, 0.449], ["N", 0.0, 0.5, 0.4348], ["N", 0.1667, 0.8333, 0.4348], ["N", 0.0, 0.0, 0.4348], ["N", 0.1667, 0.3333, 0.4348], ["N", 0.3333, 0.6667, 0.4348], ["N", 0.3333, 0.1667, 0.4348], ["N", 0.5, 0.5, 0.4348], ["N", 0.6667, 0.8333, 0.4348], ["N", 0.5, 0.0, 0.4348], ["N", 0.6667, 0.3333, 0.4348], ["N", 0.8333, 0.6667, 0.4348], ["N", 0.8333, 0.1667, 0.4348], ["Ga", 0.0, 0.5, 0.3914], ["Ga", 0.1667, 0.8333, 0.3914], ["Ga", 0.0, 0.0, 0.3914], ["Ga", 0.1667, 0.3333, 0.3914], ["Ga", 0.3333, 0.6667, 0.3914], ["Ga", 0.3333, 0.1667, 0.3914], ["Ga", 0.5, 0.5, 0.3914], ["Ga", 0.6667, 0.8333, 0.3914], ["Ga", 0.5, 0.0, 0.3914], ["Ga", 0.6667, 0.3333, 0.3914], ["Ga", 0.8333, 0.6667, 0.3914], ["Ga", 0.8333, 0.1667, 0.3914], ["N", 0.1667, 0.6667, 0.3773], ["N", 0.3333, 1.0, 0.3773], ["N", 0.1667, 0.1667, 0.3773], ["N", 0.3333, 0.5, 0.3773], ["N", 0.5, 0.8333, 0.3773], ["N", 0.5, 0.3333, 0.3773], ["N", 0.6667, 0.6667, 0.3773], ["N", 0.8333, 1.0, 0.3773], ["N", 0.6667, 0.1667, 0.3773], ["N", 0.8333, 0.5, 0.3773], ["N", 0.0, 0.8333, 0.3773], ["N", 1.0, 0.3333, 0.3773], ["H", 0.3333, 1.0, 0.3547], ["H", 0.1667, 0.1667, 0.3547], ["H", 0.3333, 0.5, 0.3547], ["H", 0.5, 0.8333, 0.3547], ["H", 0.6667, 0.6667, 0.3547], ["H", 0.6667, 0.1667, 0.3547], ["H", 0.8333, 0.5, 0.3547], ["H", 0.0, 0.8333, 0.3547], ["H", 1.0, 0.3333, 0.3547], ["Ga", 0.0031, 0.5097, 0.0025], ["Ga", 0.1649, 0.8326, 0.9993], ["Ga", 0.9994, 1.0, 0.0048], ["Ga", 0.1621, 0.3354, 0.9967], ["Ga", 0.334, 0.67, 0.9957], ["Ga", 0.3294, 0.165, 0.9972], ["Ga", 0.5047, 0.4914, 0.9957], ["Ga", 0.6636, 0.8326, 0.9981], ["Ga", 0.499, 0.9959, 0.0071], ["Ga", 0.6776, 0.334, 0.0007], ["Ga", 0.8359, 0.6711, 0.0012], ["Ga", 0.8355, 0.1633, 0.0007], ["N", 0.1735, 0.6724, 0.0148], ["N", 0.3331, 0.0015, 0.0132], ["N", 0.1692, 0.1728, 0.0137], ["N", 0.3374, 0.4999, 0.0098], ["N", 0.4978, 0.8294, 0.0149], ["N", 0.502, 0.3262, 0.0125], ["N", 0.6618, 0.6637, 0.0126], ["N", 0.8294, 0.9969, 0.0159], ["N", 0.6677, 0.1631, 0.0143], ["N", 0.8342, 0.5038, 0.0161], ["N", 0.0026, 0.8336, 0.0158], ["N", 0.9988, 0.336, 0.014], ["Ga", 0.1688, 0.668, 0.0574], ["Ga", 0.3314, 0.0004, 0.0577], ["Ga", 0.1681, 0.1691, 0.0572], ["Ga", 0.3344, 0.5003, 0.0552], ["Ga", 0.4996, 0.8304, 0.058], ["Ga", 0.5, 0.3328, 0.0565], ["Ga", 0.6652, 0.6658, 0.0564], ["Ga", 0.8317, 0.999, 0.0582], ["Ga", 0.6684, 0.1677, 0.0584], ["Ga", 0.8338, 0.5009, 0.0584], ["Ga", 0.0002, 0.8323, 0.0584], ["Ga", 0.0007, 0.3338, 0.0573], ["N", 0.0, 0.5, 0.0717], ["N", 0.1667, 0.8333, 0.0717], ["N", 0.0, 0.0, 0.0717], ["N", 0.1667, 0.3333, 0.0717], ["N", 0.3333, 0.6667, 0.0717], ["N", 0.3333, 0.1667, 0.0717], ["N", 0.5, 0.5, 0.0717], ["N", 0.6667, 0.8333, 0.0717], ["N", 0.5, 0.0, 0.0717], ["N", 0.6667, 0.3333, 0.0717], ["N", 0.8333, 0.6667, 0.0717], ["N", 0.8333, 0.1667, 0.0717], ["Ga", 0.0, 0.5, 0.1151], ["Ga", 0.1667, 0.8333, 0.1151], ["Ga", 0.0, 0.0, 0.1151], ["Ga", 0.1667, 0.3333, 0.1151], ["Ga", 0.3333, 0.6667, 0.1151], ["Ga", 0.3333, 0.1667, 0.1151], ["Ga", 0.5, 0.5, 0.1151], ["Ga", 0.6667, 0.8333, 0.1151], ["Ga", 0.5, 0.0, 0.1151], ["Ga", 0.6667, 0.3333, 0.1151], ["Ga", 0.8333, 0.6667, 0.1151], ["Ga", 0.8333, 0.1667, 0.1151], ["N", 0.1667, 0.6667, 0.1293], ["N", 0.3333, 1.0, 0.1293], ["N", 0.1667, 0.1667, 0.1293], ["N", 0.3333, 0.5, 0.1293], ["N", 0.5, 0.8333, 0.1293], ["N", 0.5, 0.3333, 0.1293], ["N", 0.6667, 0.6667, 0.1293], ["N", 0.8333, 1.0, 0.1293], ["N", 0.6667, 0.1667, 0.1293], ["N", 0.8333, 0.5, 0.1293], ["N", 0.0, 0.8333, 0.1293], ["N", 1.0, 0.3333, 0.1293], ["Ga", 0.1667, 0.6667, 0.1726], ["Ga", 0.3333, 1.0, 0.1726], ["Ga", 0.1667, 0.1667, 0.1726], ["Ga", 0.3333, 0.5, 0.1726], ["Ga", 0.5, 0.8333, 0.1726], ["Ga", 0.5, 0.3333, 0.1726], ["Ga", 0.6667, 0.6667, 0.1726], ["Ga", 0.8333, 1.0, 0.1726], ["Ga", 0.6667, 0.1667, 0.1726], ["Ga", 0.8333, 0.5, 0.1726], ["Ga", 0.0, 0.8333, 0.1726], ["Ga", 1.0, 0.3333, 0.1726], ["N", 0.0, 0.5, 0.1868], ["N", 0.1667, 0.8333, 0.1868], ["N", 0.0, 0.0, 0.1868], ["N", 0.1667, 0.3333, 0.1868], ["N", 0.3333, 0.6667, 0.1868], ["N", 0.3333, 0.1667, 0.1868], ["N", 0.5, 0.5, 0.1868], ["N", 0.6667, 0.8333, 0.1868], ["N", 0.5, 0.0, 0.1868], ["N", 0.6667, 0.3333, 0.1868], ["N", 0.8333, 0.6667, 0.1868], ["N", 0.8333, 0.1667, 0.1868], ["Ga", 0.0, 0.5, 0.2301], ["Ga", 0.1667, 0.8333, 0.2301], ["Ga", 0.0, 0.0, 0.2301], ["Ga", 0.1667, 0.3333, 0.2301], ["Ga", 0.3333, 0.6667, 0.2301], ["Ga", 0.3333, 0.1667, 0.2301], ["Ga", 0.5, 0.5, 0.2301], ["Ga", 0.6667, 0.8333, 0.2301], ["Ga", 0.5, 0.0, 0.2301], ["Ga", 0.6667, 0.3333, 0.2301], ["Ga", 0.8333, 0.6667, 0.2301], ["Ga", 0.8333, 0.1667, 0.2301], ["N", 0.1667, 0.6667, 0.2443], ["N", 0.3333, 1.0, 0.2443], ["N", 0.1667, 0.1667, 0.2443], ["N", 0.3333, 0.5, 0.2443], ["N", 0.5, 0.8333, 0.2443], ["N", 0.5, 0.3333, 0.2443], ["N", 0.6667, 0.6667, 0.2443], ["N", 0.8333, 1.0, 0.2443], ["N", 0.6667, 0.1667, 0.2443], ["N", 0.8333, 0.5, 0.2443], ["N", 0.0, 0.8333, 0.2443], ["N", 1.0, 0.3333, 0.2443], ["H", 0.3333, 1.0, 0.2669], ["H", 0.1667, 0.1667, 0.2669], ["H", 0.3333, 0.5, 0.2669], ["H", 0.5, 0.8333, 0.2669], ["H", 0.6667, 0.6667, 0.2669], ["H", 0.6667, 0.1667, 0.2669], ["H", 0.8333, 0.5, 0.2669], ["H", 0.0, 0.8333, 0.2669], ["H", 1.0, 0.3333, 0.2669], ["O", 0.8274, 0.1305, 0.6632], ["O", 0.8044, 0.0544, 0.719], ["O", 0.7411, 0.2823, 0.7446], ["Zr", 0.6465, 0.0001, 0.6885], ["O", 0.0894, 0.2993, 0.8287], ["N", 0.9031, 0.9808, 0.9101], ["Zr", 0.7756, 0.7141, 0.8114], ["Zr", 0.9264, 0.3572, 0.9388], ["O", 0.8101, 0.5682, 0.729], ["Zr", 0.01, 0.7158, 0.7436], ["Zr", 0.4611, 0.4772, 0.7619], ["N", 0.6593, 0.8649, 0.9575], ["Al", 0.8376, 0.9941, 0.9465], ["Al", 0.0537, 0.0283, 0.752], ["N", 0.3421, 0.7108, 0.9548], ["O", 0.4759, 0.8714, 0.8399], ["O", 0.3581, 0.4289, 0.9113], ["Zr", 0.1014, 0.9772, 0.9322], ["Zr", 0.0759, 0.6492, 0.8134], ["Zr", 0.1327, 0.9242, 0.8607], ["N", 0.6509, 0.3213, 0.6673], ["O", 0.5923, 0.6637, 0.8328], ["O", 0.4412, 0.6835, 0.7803], ["Al", 0.961, 0.3434, 0.8176], ["O", 0.8719, 0.4808, 0.9093], ["Zr", 0.5134, 0.8031, 0.9253], ["O", 0.3241, 0.9837, 0.8657], ["N", 0.985, 0.117, 0.7774], ["O", 0.6269, 0.831, 0.6646], ["O", 0.0853, 0.8309, 0.9039], ["O", 0.1627, 0.8412, 0.6591], ["Zr", 0.8636, 0.5647, 0.8698], ["O", 0.5189, 0.0932, 0.7117], ["Al", 0.4937, 0.1559, 0.6773], ["O", 0.9286, 0.4598, 0.838], ["O", 0.6144, 0.0262, 0.7709], ["O", 0.2926, 0.1433, 0.9559], ["O", 0.902, 0.6208, 0.7893], ["O", 0.0181, 0.5515, 0.7159], ["O", 0.9969, 0.5252, 0.661], ["O", 0.0995, 0.0707, 0.7143], ["O", 0.089, 0.2721, 0.8937], ["O", 0.1284, 0.3407, 0.9565], ["O", 0.7553, 0.3505, 0.9626], ["Zr", 0.2389, 0.293, 0.8643], ["Zr", 0.4066, 0.2717, 0.9203], ["Al", 0.7941, 0.8699, 0.878], ["O", 0.3978, 0.3573, 0.8069], ["O", 0.9633, 0.8516, 0.7585], ["O", 0.5799, 0.2616, 0.9153], ["Zr", 0.1831, 0.2397, 0.7965], ["O", 0.3416, 0.9403, 0.7592], ["Al", 0.1955, 0.4035, 0.9213], ["O", 0.246, 0.4008, 0.7649], ["O", 0.8661, 0.7768, 0.8563], ["O", 0.2162, 0.0955, 0.7723], ["O", 0.6117, 0.7517, 0.8911], ["O", 0.3507, 0.5121, 0.8564], ["O", 0.6906, 0.5012, 0.8421], ["O", 0.5112, 0.0188, 0.6593], ["Zr", 0.6036, 0.072, 0.8189], ["Zr", 0.8162, 0.4923, 0.6862], ["O", 0.1583, 0.6778, 0.7663], ["O", 0.1339, 0.3091, 0.6639], ["Zr", 0.175, 0.6958, 0.9313], ["O", 0.3233, 0.7545, 0.8974], ["O", 0.4809, 0.5274, 0.6614], ["O", 0.8236, 0.6419, 0.6634], ["O", 0.8219, 0.215, 0.9026], ["Al", 0.6474, 0.1716, 0.8946], ["O", 0.7758, 0.8796, 0.8009], ["Zr", 0.4001, 0.7962, 0.7511], ["O", 0.7084, 0.5722, 0.8982], ["Zr", 0.5271, 0.1453, 0.755], ["O", 0.3217, 0.1218, 0.6673], ["N", 0.4415, 0.3254, 0.8701], ["O", 0.5297, 0.4355, 0.956], ["Zr", 0.7391, 0.4475, 0.7678], ["N", 0.445, 0.102, 0.8054], ["O", 0.1586, 0.8484, 0.9586], ["Al", 0.8773, 0.0477, 0.8154], ["O", 0.5244, 0.3327, 0.7526], ["O", 0.0581, 0.7065, 0.8559], ["O", 0.2832, 0.641, 0.7191], ["O", 0.6509, 0.5718, 0.7808], ["O", 0.6194, 0.1859, 0.856], ["Zr", 0.52, 0.294, 0.8304], ["O", 0.852, 0.1573, 0.9597], ["Zr", 0.0011, 0.1609, 0.689], ["Zr", 0.4657, 0.6538, 0.6878], ["O", 0.2175, 0.1205, 0.8995], ["O", 0.1729, 0.1178, 0.8373], ["O", 0.8179, 0.1723, 0.8079], ["O", 0.8314, 0.6643, 0.961], ["O", 0.982, 0.3993, 0.7795], ["Zr", 0.8428, 0.1705, 0.7562], ["O", 0.3154, 0.6705, 0.6615], ["O", 0.4893, 0.5624, 0.7239], ["O", 0.2121, 0.5901, 0.8187], ["O", 0.1339, 0.8372, 0.7106], ["N", 0.8376, 0.0267, 0.8547], ["Zr", 0.122, 0.4786, 0.7455], ["O", 0.5501, 0.9882, 0.9018], ["O", 0.0253, 0.5443, 0.9623], ["O", 0.6786, 0.3092, 0.8004], ["O", 0.1487, 0.865, 0.8136], ["O", 0.0196, 0.0029, 0.6629], ["O", 0.111, 0.4975, 0.9149], ["Al", 0.9148, 0.132, 0.8879], ["Zr", 0.4118, 0.6702, 0.8258], ["Zr", 0.7279, 0.4979, 0.9379], ["O", 0.0127, 0.2952, 0.7252], ["Al", 0.4136, 0.9001, 0.875], ["O", 0.5293, 0.8413, 0.717], ["Zr", 0.5497, 0.5477, 0.871], ["Al", 0.148, 0.9764, 0.6833], ["O", 0.9777, 0.988, 0.9649], ["Zr", 0.1599, 0.6827, 0.6836], ["Al", 0.273, 0.9912, 0.7903]]}, "structure_after_r2scan": {"lattice_angstrom": [[9.567, 5.524, 0.0], [-9.567, 5.524, 0.0], [0.0, 0.0, 45.139]], "sites_fractional": [["Ga", 0.9976, 0.501, 0.6202], ["Ga", 0.1656, 0.8349, 0.6186], ["Ga", 0.9999, 0.9979, 0.6223], ["Ga", 0.1649, 0.3329, 0.6232], ["Ga", 0.3309, 0.6658, 0.62], ["Ga", 0.3296, 0.1625, 0.6241], ["Ga", 0.4976, 0.5007, 0.6224], ["Ga", 0.6635, 0.8319, 0.6226], ["Ga", 0.5002, 0.0003, 0.6189], ["Ga", 0.6655, 0.3325, 0.6246], ["Ga", 0.8313, 0.6648, 0.6227], ["Ga", 0.8329, 0.1649, 0.6218], ["N", 0.1653, 0.6668, 0.6064], ["N", 0.3338, 0.0025, 0.6065], ["N", 0.1674, 0.1666, 0.6084], ["N", 0.329, 0.498, 0.6074], ["N", 0.4987, 0.832, 0.6069], ["N", 0.4962, 0.331, 0.6095], ["N", 0.6661, 0.6675, 0.6082], ["N", 0.8323, 0.9969, 0.6081], ["N", 0.6694, 0.169, 0.6072], ["N", 0.829, 0.4977, 0.6075], ["N", 0.9958, 0.8313, 0.6071], ["N", 0.9984, 0.3331, 0.6081], ["Ga", 0.1665, 0.6665, 0.5635], ["Ga", 0.3337, 0.0014, 0.5637], ["Ga", 0.1675, 0.167, 0.5649], ["Ga", 0.3325, 0.499, 0.5643], ["Ga", 0.5003, 0.8331, 0.5638], ["Ga", 0.4994, 0.3326, 0.5654], ["Ga", 0.6669, 0.667, 0.5647], ["Ga", 0.8331, 0.9993, 0.5646], ["Ga", 0.6681, 0.1684, 0.5643], ["Ga", 0.8319, 0.4994, 0.5645], ["Ga", 0.9983, 0.8328, 0.5641], ["Ga", 1.0, 0.3331, 0.5645], ["N", 0.0, 0.5, 0.5499], ["N", 0.1667, 0.8333, 0.5499], ["N", 0.0, 0.0, 0.5499], ["N", 0.1667, 0.3333, 0.5499], ["N", 0.3333, 0.6667, 0.5499], ["N", 0.3333, 0.1667, 0.5499], ["N", 0.5, 0.5, 0.5499], ["N", 0.6667, 0.8333, 0.5499], ["N", 0.5, 0.0, 0.5499], ["N", 0.6667, 0.3333, 0.5499], ["N", 0.8333, 0.6667, 0.5499], ["N", 0.8333, 0.1667, 0.5499], ["Ga", 0.0, 0.5, 0.5065], ["Ga", 0.1667, 0.8333, 0.5065], ["Ga", 0.0, 0.0, 0.5065], ["Ga", 0.1667, 0.3333, 0.5065], ["Ga", 0.3333, 0.6667, 0.5065], ["Ga", 0.3333, 0.1667, 0.5065], ["Ga", 0.5, 0.5, 0.5065], ["Ga", 0.6667, 0.8333, 0.5065], ["Ga", 0.5, 0.0, 0.5065], ["Ga", 0.6667, 0.3333, 0.5065], ["Ga", 0.8333, 0.6667, 0.5065], ["Ga", 0.8333, 0.1667, 0.5065], ["N", 0.1667, 0.6667, 0.4923], ["N", 0.3333, 1.0, 0.4923], ["N", 0.1667, 0.1667, 0.4923], ["N", 0.3333, 0.5, 0.4923], ["N", 0.5, 0.8333, 0.4923], ["N", 0.5, 0.3333, 0.4923], ["N", 0.6667, 0.6667, 0.4923], ["N", 0.8333, 1.0, 0.4923], ["N", 0.6667, 0.1667, 0.4923], ["N", 0.8333, 0.5, 0.4923], ["N", 0.0, 0.8333, 0.4923], ["N", 1.0, 0.3333, 0.4923], ["Ga", 0.1667, 0.6667, 0.449], ["Ga", 0.3333, 1.0, 0.449], ["Ga", 0.1667, 0.1667, 0.449], ["Ga", 0.3333, 0.5, 0.449], ["Ga", 0.5, 0.8333, 0.449], ["Ga", 0.5, 0.3333, 0.449], ["Ga", 0.6667, 0.6667, 0.449], ["Ga", 0.8333, 1.0, 0.449], ["Ga", 0.6667, 0.1667, 0.449], ["Ga", 0.8333, 0.5, 0.449], ["Ga", 0.0, 0.8333, 0.449], ["Ga", 1.0, 0.3333, 0.449], ["N", 0.0, 0.5, 0.4348], ["N", 0.1667, 0.8333, 0.4348], ["N", 0.0, 0.0, 0.4348], ["N", 0.1667, 0.3333, 0.4348], ["N", 0.3333, 0.6667, 0.4348], ["N", 0.3333, 0.1667, 0.4348], ["N", 0.5, 0.5, 0.4348], ["N", 0.6667, 0.8333, 0.4348], ["N", 0.5, 0.0, 0.4348], ["N", 0.6667, 0.3333, 0.4348], ["N", 0.8333, 0.6667, 0.4348], ["N", 0.8333, 0.1667, 0.4348], ["Ga", 0.0, 0.5, 0.3914], ["Ga", 0.1667, 0.8333, 0.3914], ["Ga", 0.0, 0.0, 0.3914], ["Ga", 0.1667, 0.3333, 0.3914], ["Ga", 0.3333, 0.6667, 0.3914], ["Ga", 0.3333, 0.1667, 0.3914], ["Ga", 0.5, 0.5, 0.3914], ["Ga", 0.6667, 0.8333, 0.3914], ["Ga", 0.5, 0.0, 0.3914], ["Ga", 0.6667, 0.3333, 0.3914], ["Ga", 0.8333, 0.6667, 0.3914], ["Ga", 0.8333, 0.1667, 0.3914], ["N", 0.1667, 0.6667, 0.3773], ["N", 0.3333, 1.0, 0.3773], ["N", 0.1667, 0.1667, 0.3773], ["N", 0.3333, 0.5, 0.3773], ["N", 0.5, 0.8333, 0.3773], ["N", 0.5, 0.3333, 0.3773], ["N", 0.6667, 0.6667, 0.3773], ["N", 0.8333, 1.0, 0.3773], ["N", 0.6667, 0.1667, 0.3773], ["N", 0.8333, 0.5, 0.3773], ["N", 0.0, 0.8333, 0.3773], ["N", 1.0, 0.3333, 0.3773], ["H", 0.3333, 1.0, 0.3547], ["H", 0.1667, 0.1667, 0.3547], ["H", 0.3333, 0.5, 0.3547], ["H", 0.5, 0.8333, 0.3547], ["H", 0.6667, 0.6667, 0.3547], ["H", 0.6667, 0.1667, 0.3547], ["H", 0.8333, 0.5, 0.3547], ["H", 0.0, 0.8333, 0.3547], ["H", 1.0, 0.3333, 0.3547], ["Ga", 0.0046, 0.5112, 0.0021], ["Ga", 0.1662, 0.8337, 0.9989], ["Ga", 0.0009, 0.001, 0.0045], ["Ga", 0.1633, 0.3364, 0.9967], ["Ga", 0.3362, 0.6715, 0.9954], ["Ga", 0.3311, 0.1664, 0.9971], ["Ga", 0.5062, 0.4926, 0.9956], ["Ga", 0.6651, 0.8343, 0.998], ["Ga", 0.5001, 0.9972, 0.0066], ["Ga", 0.679, 0.3353, 0.0003], ["Ga", 0.8367, 0.6722, 0.0009], ["Ga", 0.8368, 0.1645, 0.0005], ["N", 0.1752, 0.6739, 0.0146], ["N", 0.334, 0.0025, 0.0132], ["N", 0.1705, 0.1738, 0.0135], ["N", 0.3385, 0.5007, 0.0099], ["N", 0.4995, 0.831, 0.0148], ["N", 0.5037, 0.3275, 0.0125], ["N", 0.6632, 0.665, 0.0126], ["N", 0.8314, 0.9984, 0.0157], ["N", 0.6691, 0.1645, 0.0142], ["N", 0.8357, 0.5052, 0.0159], ["N", 0.0038, 0.8346, 0.0156], ["N", 0.0001, 0.3375, 0.0139], ["Ga", 0.1689, 0.6683, 0.0572], ["Ga", 0.3315, 0.0004, 0.0575], ["Ga", 0.1682, 0.1693, 0.057], ["Ga", 0.3345, 0.5003, 0.0551], ["Ga", 0.4996, 0.8306, 0.0578], ["Ga", 0.5002, 0.3329, 0.0564], ["Ga", 0.6654, 0.666, 0.0563], ["Ga", 0.8319, 0.9992, 0.0581], ["Ga", 0.6684, 0.1678, 0.0582], ["Ga", 0.834, 0.5012, 0.0582], ["Ga", 0.0003, 0.8324, 0.0581], ["Ga", 0.0009, 0.3341, 0.0571], ["N", 0.0, 0.5, 0.0717], ["N", 0.1667, 0.8333, 0.0717], ["N", 0.0, 0.0, 0.0717], ["N", 0.1667, 0.3333, 0.0717], ["N", 0.3333, 0.6667, 0.0717], ["N", 0.3333, 0.1667, 0.0717], ["N", 0.5, 0.5, 0.0717], ["N", 0.6667, 0.8333, 0.0717], ["N", 0.5, 0.0, 0.0717], ["N", 0.6667, 0.3333, 0.0717], ["N", 0.8333, 0.6667, 0.0717], ["N", 0.8333, 0.1667, 0.0717], ["Ga", 0.0, 0.5, 0.1151], ["Ga", 0.1667, 0.8333, 0.1151], ["Ga", 0.0, 0.0, 0.1151], ["Ga", 0.1667, 0.3333, 0.1151], ["Ga", 0.3333, 0.6667, 0.1151], ["Ga", 0.3333, 0.1667, 0.1151], ["Ga", 0.5, 0.5, 0.1151], ["Ga", 0.6667, 0.8333, 0.1151], ["Ga", 0.5, 0.0, 0.1151], ["Ga", 0.6667, 0.3333, 0.1151], ["Ga", 0.8333, 0.6667, 0.1151], ["Ga", 0.8333, 0.1667, 0.1151], ["N", 0.1667, 0.6667, 0.1293], ["N", 0.3333, 1.0, 0.1293], ["N", 0.1667, 0.1667, 0.1293], ["N", 0.3333, 0.5, 0.1293], ["N", 0.5, 0.8333, 0.1293], ["N", 0.5, 0.3333, 0.1293], ["N", 0.6667, 0.6667, 0.1293], ["N", 0.8333, 1.0, 0.1293], ["N", 0.6667, 0.1667, 0.1293], ["N", 0.8333, 0.5, 0.1293], ["N", 0.0, 0.8333, 0.1293], ["N", 1.0, 0.3333, 0.1293], ["Ga", 0.1667, 0.6667, 0.1726], ["Ga", 0.3333, 1.0, 0.1726], ["Ga", 0.1667, 0.1667, 0.1726], ["Ga", 0.3333, 0.5, 0.1726], ["Ga", 0.5, 0.8333, 0.1726], ["Ga", 0.5, 0.3333, 0.1726], ["Ga", 0.6667, 0.6667, 0.1726], ["Ga", 0.8333, 1.0, 0.1726], ["Ga", 0.6667, 0.1667, 0.1726], ["Ga", 0.8333, 0.5, 0.1726], ["Ga", 0.0, 0.8333, 0.1726], ["Ga", 1.0, 0.3333, 0.1726], ["N", 0.0, 0.5, 0.1868], ["N", 0.1667, 0.8333, 0.1868], ["N", 0.0, 0.0, 0.1868], ["N", 0.1667, 0.3333, 0.1868], ["N", 0.3333, 0.6667, 0.1868], ["N", 0.3333, 0.1667, 0.1868], ["N", 0.5, 0.5, 0.1868], ["N", 0.6667, 0.8333, 0.1868], ["N", 0.5, 0.0, 0.1868], ["N", 0.6667, 0.3333, 0.1868], ["N", 0.8333, 0.6667, 0.1868], ["N", 0.8333, 0.1667, 0.1868], ["Ga", 0.0, 0.5, 0.2301], ["Ga", 0.1667, 0.8333, 0.2301], ["Ga", 0.0, 0.0, 0.2301], ["Ga", 0.1667, 0.3333, 0.2301], ["Ga", 0.3333, 0.6667, 0.2301], ["Ga", 0.3333, 0.1667, 0.2301], ["Ga", 0.5, 0.5, 0.2301], ["Ga", 0.6667, 0.8333, 0.2301], ["Ga", 0.5, 0.0, 0.2301], ["Ga", 0.6667, 0.3333, 0.2301], ["Ga", 0.8333, 0.6667, 0.2301], ["Ga", 0.8333, 0.1667, 0.2301], ["N", 0.1667, 0.6667, 0.2443], ["N", 0.3333, 1.0, 0.2443], ["N", 0.1667, 0.1667, 0.2443], ["N", 0.3333, 0.5, 0.2443], ["N", 0.5, 0.8333, 0.2443], ["N", 0.5, 0.3333, 0.2443], ["N", 0.6667, 0.6667, 0.2443], ["N", 0.8333, 1.0, 0.2443], ["N", 0.6667, 0.1667, 0.2443], ["N", 0.8333, 0.5, 0.2443], ["N", 0.0, 0.8333, 0.2443], ["N", 1.0, 0.3333, 0.2443], ["H", 0.3333, 1.0, 0.2669], ["H", 0.1667, 0.1667, 0.2669], ["H", 0.3333, 0.5, 0.2669], ["H", 0.5, 0.8333, 0.2669], ["H", 0.6667, 0.6667, 0.2669], ["H", 0.6667, 0.1667, 0.2669], ["H", 0.8333, 0.5, 0.2669], ["H", 0.0, 0.8333, 0.2669], ["H", 1.0, 0.3333, 0.2669], ["O", 0.8356, 0.1358, 0.6629], ["O", 0.8162, 0.0672, 0.7186], ["O", 0.7466, 0.2875, 0.7442], ["Zr", 0.6557, 0.0072, 0.6884], ["O", 0.0918, 0.3003, 0.8285], ["N", 0.9055, 0.9833, 0.9095], ["Zr", 0.7797, 0.7183, 0.8108], ["Zr", 0.9284, 0.3585, 0.9388], ["O", 0.8153, 0.5703, 0.7289], ["Zr", 0.0147, 0.7206, 0.7437], ["Zr", 0.4646, 0.4792, 0.7617], ["N", 0.6625, 0.8656, 0.9571], ["Al", 0.841, 0.9962, 0.9461], ["Al", 0.0595, 0.0329, 0.752], ["N", 0.3465, 0.7115, 0.9544], ["O", 0.4807, 0.8751, 0.84], ["O", 0.3583, 0.4289, 0.911], ["Zr", 0.1032, 0.9783, 0.9318], ["Zr", 0.0779, 0.651, 0.8132], ["Zr", 0.136, 0.9269, 0.8601], ["N", 0.6581, 0.323, 0.6671], ["O", 0.5954, 0.6667, 0.832], ["O", 0.4439, 0.6884, 0.7806], ["Al", 0.9649, 0.3464, 0.8176], ["O", 0.8748, 0.4834, 0.9092], ["Zr", 0.5187, 0.8063, 0.9251], ["O", 0.3276, 0.9864, 0.8655], ["N", 0.9924, 0.1228, 0.777], ["O", 0.6327, 0.837, 0.664], ["O", 0.0844, 0.8325, 0.9034], ["O", 0.1668, 0.8445, 0.6591], ["Zr", 0.8674, 0.5678, 0.8698], ["O", 0.526, 0.0946, 0.7121], ["Al", 0.4994, 0.1585, 0.678], ["O", 0.9309, 0.4618, 0.8376], ["O", 0.6146, 0.0235, 0.7706], ["O", 0.2961, 0.1452, 0.9559], ["O", 0.9032, 0.624, 0.7895], ["O", 0.0276, 0.5588, 0.7162], ["O", 0.0024, 0.53, 0.6612], ["O", 0.1075, 0.0776, 0.7142], ["O", 0.0911, 0.2738, 0.8938], ["O", 0.1294, 0.3433, 0.9566], ["O", 0.7577, 0.3524, 0.9624], ["Zr", 0.2416, 0.2955, 0.8646], ["Zr", 0.4091, 0.274, 0.9203], ["Al", 0.7967, 0.8736, 0.8773], ["O", 0.4037, 0.3569, 0.8067], ["O", 0.9674, 0.8561, 0.7578], ["O", 0.5831, 0.2645, 0.9151], ["Zr", 0.1883, 0.2427, 0.7969], ["O", 0.3469, 0.9452, 0.7587], ["Al", 0.1972, 0.4048, 0.9214], ["O", 0.2513, 0.4057, 0.7658], ["O", 0.8672, 0.7788, 0.8557], ["O", 0.2206, 0.0981, 0.7725], ["O", 0.6138, 0.7545, 0.8903], ["O", 0.3546, 0.5129, 0.8559], ["O", 0.6923, 0.5009, 0.8419], ["O", 0.5166, 0.0224, 0.6594], ["Zr", 0.6091, 0.0745, 0.8186], ["Zr", 0.8215, 0.4951, 0.6862], ["O", 0.1584, 0.6828, 0.7671], ["O", 0.1405, 0.3146, 0.6635], ["Zr", 0.1787, 0.697, 0.9309], ["O", 0.3257, 0.7574, 0.8972], ["O", 0.4863, 0.5335, 0.6613], ["O", 0.8272, 0.6435, 0.6633], ["O", 0.8245, 0.2186, 0.9024], ["Al", 0.6501, 0.1744, 0.8945], ["O", 0.7845, 0.8852, 0.8004], ["Zr", 0.4241, 0.8147, 0.7515], ["O", 0.7116, 0.5754, 0.8981], ["Zr", 0.5325, 0.1514, 0.7559], ["O", 0.3275, 0.1246, 0.6674], ["N", 0.4444, 0.3278, 0.8702], ["O", 0.5327, 0.4387, 0.9559], ["Zr", 0.742, 0.4516, 0.7676], ["N", 0.4483, 0.1023, 0.8052], ["O", 0.1615, 0.8486, 0.9582], ["Al", 0.883, 0.0526, 0.8151], ["O", 0.5286, 0.337, 0.7515], ["O", 0.0606, 0.709, 0.8558], ["O", 0.2944, 0.6569, 0.7198], ["O", 0.6547, 0.5769, 0.78], ["O", 0.6239, 0.1879, 0.8558], ["Zr", 0.5219, 0.292, 0.8309], ["O", 0.8538, 0.1585, 0.9595], ["Zr", 0.01, 0.1691, 0.6894], ["Zr", 0.4718, 0.6598, 0.688], ["O", 0.2204, 0.1233, 0.8998], ["O", 0.1762, 0.1202, 0.8375], ["O", 0.8231, 0.1765, 0.8068], ["O", 0.8343, 0.6671, 0.9607], ["O", 0.9888, 0.4055, 0.7796], ["Zr", 0.8557, 0.1841, 0.7556], ["O", 0.3195, 0.6739, 0.6616], ["O", 0.4875, 0.5626, 0.7237], ["O", 0.2151, 0.5936, 0.8187], ["O", 0.1365, 0.8422, 0.7105], ["N", 0.8387, 0.0306, 0.8542], ["Zr", 0.1357, 0.492, 0.7465], ["O", 0.553, 0.9914, 0.9018], ["O", 0.0279, 0.5458, 0.9621], ["O", 0.6773, 0.3038, 0.7988], ["O", 0.1499, 0.8675, 0.8133], ["O", 0.0256, 0.0081, 0.663], ["O", 0.1134, 0.499, 0.9146], ["Al", 0.9165, 0.1348, 0.8875], ["Zr", 0.4144, 0.673, 0.8261], ["Zr", 0.7306, 0.501, 0.9377], ["O", 0.0259, 0.3073, 0.7256], ["Al", 0.4169, 0.9029, 0.8749], ["O", 0.5478, 0.8468, 0.7169], ["Zr", 0.5555, 0.551, 0.8702], ["Al", 0.1529, 0.9807, 0.6835], ["O", 0.9804, 0.9898, 0.9646], ["Zr", 0.1666, 0.6888, 0.6843], ["Al", 0.2762, 0.9917, 0.7901]]}, "definitions": "The barrier for holes is the channel's valence edge less the insulator's, and that for electrons is the insulator's conduction edge less the channel's. By our own rule, the glass's valence edge passes over one filled level for every 20 anions, which in oxides usually puts it 0.2 to 0.7 eV under the highest, and with nitrogen can put it further. Its conduction edge passes over up to as many empty levels that are spread over fewer than ten atoms.", "run_times": ["r²SCAN and HSE06 on the channel's crystal (4 atoms): 11 s on 16 vCPUs (Intel Xeon).", "melt, quench and vibrations of the glass with PET-MAD, 6 runs (110 atoms): 2,106 to 2,464 s each on 4 vCPUs (AMD EPYC).", "r²SCAN relaxation of the glass in the DFT code, 6 runs (110 atoms): 130 to 495 s each on 16 vCPUs (AMD EPYC, Intel Xeon).", "levels of the glass in the DFT code, once with HSE06 and twice with dielectric-dependent PBE0, 6 runs (110 atoms): 239 to 663 s each on 16 vCPUs (AMD EPYC, Intel Xeon).", "melt and quench of the insulator on the channel with PET-MAD, 10 runs (287 atoms): 683 to 1,564 s each on 16 vCPUs (AMD EPYC, Intel Xeon).", "r²SCAN relaxation of the stack in the DFT code, 10 runs (377 atoms): 298 to 596 s each on 16 vCPUs (AMD EPYC, Intel Xeon)."]}